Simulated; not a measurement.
{"formula": "KH2Cl3", "space_group": "C2/c", "property": "relaxed structure and formation energy", "method": {"name": "r²SCAN", "program": "dft", "known_error": "On oxides and halides in our tests, it missed measured formation enthalpies by 0.07 eV per atom and volumes by 1% on average. Its competing phases and elements may have used any of our builds. Put on one zero, their energies agreed within 0.13 meV per atom in nine of ten, but about one magnetic run in fifty ended in another state."}, "notes": ["The hull is built from a list of measured and predicted phases of these elements, in the same method. Most of those were relaxed by a learned potential and then loosely by DFT, which in a few left the potential's cell as it was.", "The formation energy leaves out zero-point energy, which matters with so much hydrogen.", "A label such as Cl1 counts that element's sites, in the structure's order.", "The formation energy is relative to bcc K, H₂ molecules and Cl₂ molecules.", "Our list of phases has no other structure of this formula, so none was compared.", "The gap of a halide in r²SCAN is typically 25 to 35% too narrow, by our tests."], "values": {"formation_energy_eV_per_atom": -1.147, "energy_above_hull_meV_per_atom": 11, "cohesive_energy_eV_per_atom": 2.72, "band_gap_eV": 6.21, "gap_is_direct": true, "least_direct_gap_eV": 6.21, "density_g_per_cm3": 1.82, "volume_Å3_per_atom": 22.47, "magnetic_order": "none", "dimensions_of_bonding": 3, "is_polar": false, "nearest_neighbours_Å": {"H–Cl": 1.37, "K–Cl": 3.12}, "neighbours": {"K": "9 Cl at 3.12 to 3.53 Å", "H": "1 Cl at 1.37 Å, facing 1 Cl at 1.85 Å (Cl–H···Cl 171°)", "Cl1": "2 H at 1.85 Å (bonded to other atoms) and 3 K (1 at 3.12 and 2 at 3.53 Å)", "Cl2": "1 H at 1.37 Å and 3 K (1 at 3.27, 1 at 3.38 and 1 at 3.49 Å)"}, "lowest_mixture_of_other_formulas": [{"formula": "KH3Cl4", "space_group": "R-3c", "share_of_atoms": 0.667, "formation_energy_eV_per_atom": -1.016, "structure_is_by_analogy": true}, {"formula": "KHCl2", "space_group": "I4/mcm", "share_of_atoms": 0.333, "formation_energy_eV_per_atom": -1.44, "structure_is_by_analogy": true}], "energy_above_that_mixture_meV_per_atom": 11}, "structure": {"cell": {"a": 10.781, "b": 7.786, "c": 6.987, "beta": 113.14}, "sites": [["K", "4e", 0, 0.2338, 0.25], ["H", "8f", 0.1202, 0.3234, 0.7225], ["Cl", "4e", 0, 0.8337, 0.25], ["Cl", "8f", 0.1957, 0.4404, 0.6678]], "relaxed_in": "r²SCAN", "before_relaxation": {"source": "a calculated one from the Alexandria database", "space_group": "C2/c", "cell": {"a": 10.757, "b": 7.965, "c": 7.247, "beta": 110.54}, "sites": [["K", "4e", 0, 0.2434, 0.25], ["H", "8f", 0.1145, 0.307, 0.7159], ["Cl", "4e", 0, 0.8481, 0.25], ["Cl", "8f", 0.1905, 0.427, 0.6642]]}}, "notes_on_the_results": {"notes": ["DFT reaches this structure both by itself and after a learned potential has taken the relaxation's first steps. No distortion of lower symmetry was looked for, except any that an order of spins or orbitals brings, so the crystal may be unstable against one.", "No moments survive from a start with parallel spins.", "The band gap is direct, at Γ."]}, "run_times": {"relaxation_and_ground_state": ["The learned potential PET-MAD, first guess at the structure, which DFT may not use (12 atoms): 14 s on 4 vCPUs (Intel Xeon).", "r²SCAN single point, 3 runs (12 atoms): from 11 s (36 k-points, spin-polarised) to 23 s (144 k-points) on 4 vCPUs, summing to 46 s.", "r²SCAN relaxation, 2 runs (12 atoms): 9 s (24 k-points, 6 steps) and 23 s (36 k-points, 7 steps) on 4 vCPUs.", "r²SCAN single point with band energies (12 atoms, 36 k-points, bands at 91 k-points): 7 s on 16 vCPUs (AMD EPYC).", "r²SCAN single point with band energies, 2 runs (12 atoms, 36 k-points): 10 s (bands at 10 k-points) and 13 s (bands at 11 k-points) on 4 vCPUs (Intel Xeon).", "Together these used 9.5 vCPU-minutes."]}}